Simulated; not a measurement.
{"formula": "Sr2Y4Sb3N2", "space_group": "I4/mmm", "property": "Bader charges", "method": {"name": "r²SCAN+rVV10, with Bader's analysis of the density", "program": "our DFT code", "known_error": "In our tests on over 100 crystals, our DFT code's and VASP's mean charges of an element differed by 0.01 e in the median, and by about 0.3 e at most, in perchlorates, where our DFT code's match a calculation with all the electrons."}, "notes": ["A Bader charge is not an oxidation state: in a salt it's usually smaller, and in an alloy it also counts how the atoms share the space.", "Our own script averages the atoms' charges, and gives any maximum of the density on a bond between two like atoms of a non-metal or metalloid to those atoms.", "Electrons between the atoms, as in an electride, count as an atom's unless the density has a maximum there.", "The values leave out spin–orbit coupling."], "structure": {"cell": {"a": 4.724, "c": 25.586}, "sites": [["Sr", "4e", 0, 0, 0.3061], ["Y", "8g", 0, 0.5, 0.082], ["Sb", "2a", 0, 0, 0], ["Sb", "4e", 0, 0, 0.1711], ["N", "4e", 0, 0, 0.4081]], "relaxed_in": "r²SCAN+rVV10", "starting_structure": "a calculated one from the Alexandria database"}, "values": {"mean_charges_e": {"Sr": 1.4, "Y": 1.74, "Sb": -1.97, "N": -1.94}, "mean_basin_volumes_Å3": {"Sr": 20.6, "Y": 15.9, "Sb": 47.7, "N": 18.9}}, "ground_state": {"method": "r²SCAN+rVV10", "program": "our DFT code", "energy_above_hull_meV_per_atom": 107, "magnetic_order": "none"}, "run_times": {"this_property": ["Our DFT code, r²SCAN+rVV10 single point with Bader charges (11 atoms, 324 k-points): 43 s on 4 vCPUs (Intel Xeon)."]}}